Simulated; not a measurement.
{"formula": "MoSe2", "space_group": "P-6m2", "property": "piezoelectric response", "method": {"name": "r²SCAN+rVV10, from the Berry phases and stresses of strained cells, the Born charges and the vibrations at Γ, at 0 K, with the response to a field in r²SCAN", "program": "dft", "known_error": "In our tests of r²SCAN on three crystals like wurtzite, d₃₃ was 2 to 20% from the measured one, and a soft crystal's coefficients, or those whose electrons' and atoms' parts largely cancel, can be much further off."}, "notes": ["The coefficients are the independent ones of one domain, in Voigt's notation, with x along a and y in the plane of a and b. e is for a held strain, and d for a free crystal. Both change sign in the inverted crystal.", "The remaining notes are on the crystal's structure and ground state.", "The gap in r²SCAN+rVV10 is typically 20 to 30% too narrow, by our tests."], "caution": "The crystal's structure or ground state is in some doubt; see the notes after the results.", "structure": {"cell": {"a": 3.302, "c": 7.165}, "sites": [["Mo", "1a", 0, 0, 0], ["Se", "2h", "1/3", "2/3", 0.2314]], "relaxed_in": "r²SCAN+rVV10", "starting_structure": "a calculated one from the Alexandria database"}, "values": {"largest_longitudinal_e_C_per_m2": null, "largest_longitudinal_d_pC_per_N": null, "largest_shear_d_pC_per_N": null, "size_of_hydrostatic_d_pC_per_N": null, "largest_longitudinal_g_mV_m_per_N": null, "largest_thickness_coupling_k2_percent": null, "largest_shear_thickness_coupling_k2_percent": null, "largest_clamped_film_e31f_C_per_m2": null, "largest_harvesting_figure_GPa": null, "e_C_per_m2": null, "d_pC_per_N": null}, "ground_state": {"method": "r²SCAN+rVV10", "program": "dft", "energy_above_hull_meV_per_atom": 26, "magnetic_order": "none"}, "notes_on_the_results": {"notes": ["No reliable coefficients were found. With the atoms free, the lowest eigenvalue of the elastic constants, which counts a shear's constant twice, is −15.1 GPa, and still −11.4 GPa with the vibrations and strains stiffened by their likely error, so in this method the structure is mechanically unstable. The lowest eigenvalue belongs to the strain ε₄, with x along a and y in the plane of a and b. What the strained cells gave in r²SCAN+rVV10 follows. Those numbers are for a cell that is held in this shape, and don't count as results. Elastic constants, with the atoms free and no field: C₁₁ = 169, C₁₂ = 40.1, C₁₃ = 5.4, C₃₃ = 34.5 and C₄₄ = −7.5 GPa. Piezoelectric stress coefficient, with x along a and y in the plane of a and b: e₂₂ = −0.48 C/m².", "The remaining notes are on the crystal's structure and ground state.", "The crystal lies 26 meV per atom above another structure of this formula, one from the Materials Project in space group R3m.", "Another structure of this formula, one from the Materials Project in space group P6_3/mmc, lies 20 meV per atom below the crystal."]}, "run_times": {"this_property": ["r²SCAN+rVV10 finite-difference Γ-point phonons with their ground state (3 atoms, 256 k-points): 30 s on 4 vCPUs (Intel Xeon).", "r²SCAN DFPT permittivity and Born charges with their ground state (3 atoms, 256 k-points, further k-points of its own for the field's response): 26 s on 4 vCPUs (Intel Xeon).", "r²SCAN+rVV10 single point with Berry-phase polarisation, 5 runs (3 atoms, 500 k-points): 5 to 13 s each on 4 vCPUs (Intel Xeon), summing to 37 s.", "Together these used 6.2 vCPU-minutes."]}}